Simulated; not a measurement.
{"formula": "MgV2O6", "space_group": "C2/m", "property": "shifts of the vibrations at Γ with pressure", "method": {"name": "harmonic modes at Γ, from force constants by perturbation theory in r²SCAN, in cells with 2% less and more volume, with the shape and atoms relaxed", "program": "The DFT code, with our own scripts for the modes and their slopes", "known_error": "In our tests on 14 insulators without moments, half of 62 measured slopes, all under 10 cm⁻¹ per GPa, were met within 0.4, and nine in ten within 1.1."}, "notes": ["A Grüneisen parameter is −d ln ν/d ln V, and a slope is that times the frequency over the bulk modulus, both at zero pressure and 0 K.", "In our tests, two codes' Grüneisen parameters differed by up to 0.15 for lines above 170 cm⁻¹, and mostly by up to 0.4 for those from 90 to 150, and none under 90 was compared. For a line near 90 cm⁻¹ that pressure softens fast, they were −5.9 and −4.4.", "Polar modes are taken at their transverse frequencies.", "The cell's angles change too, so the axes' changes needn't add up to the volume's.", "The remaining notes are on the crystal's structure and ground state.", "A real form can lie above another if it is made at high pressure or temperature. DFT can also misrank two forms, as r²SCAN puts rutile above anatase, and hcp Co above bcc.", "In our tests on thirteen oxides of pentavalent V, the gap in r²SCAN was from 13% narrower than the measured one to 30% wider, and more often wider."], "caution": "The crystal's structure or ground state is in some doubt; see the notes after the results.", "values": {"highest_mode_slope_cm-1_per_GPa": -11.4, "highest_mode_gruneisen_parameter": -0.39, "least_gruneisen_parameter_of_modes_from_50_cm-1": null, "modes": [{"frequency_cm-1": 158, "symmetry": "Ag", "allowed_in": "Raman", "gruneisen_parameter": null, "slope_cm-1_per_GPa": null, "kinetic_energy_and_motion": "V 55%, O 45%"}, {"frequency_cm-1": 203, "symmetry": "Ag", "allowed_in": "Raman", "gruneisen_parameter": 2.22, "slope_cm-1_per_GPa": 13.6, "kinetic_energy_and_motion": "O 79%, V 21%"}, {"frequency_cm-1": 283, "symmetry": "Ag", "allowed_in": "Raman", "gruneisen_parameter": 1.25, "slope_cm-1_per_GPa": 10.6, "kinetic_energy_and_motion": "O 68%, V 32%"}, {"frequency_cm-1": 325, "symmetry": "Bg", "allowed_in": "Raman", "gruneisen_parameter": -0.1, "slope_cm-1_per_GPa": -1.0, "kinetic_energy_and_motion": "O 78%, V 22%"}, {"frequency_cm-1": 335, "symmetry": "Ag", "allowed_in": "Raman", "gruneisen_parameter": 1.14, "slope_cm-1_per_GPa": 11.6, "kinetic_energy_and_motion": "O 82%, V 18%"}, {"frequency_cm-1": 447, "symmetry": "Ag", "allowed_in": "Raman", "gruneisen_parameter": 0.53, "slope_cm-1_per_GPa": 7.2, "kinetic_energy_and_motion": "O 85%, V 15%"}, {"frequency_cm-1": 530, "symmetry": "Ag", "allowed_in": "Raman", "gruneisen_parameter": -0.31, "slope_cm-1_per_GPa": -5.0, "kinetic_energy_and_motion": "O 89%"}, {"frequency_cm-1": 733, "symmetry": "Bg", "allowed_in": "Raman", "gruneisen_parameter": -0.29, "slope_cm-1_per_GPa": -6.4, "kinetic_energy_and_motion": "O 95%; stretches V–O"}, {"frequency_cm-1": 862, "symmetry": "Ag", "allowed_in": "Raman", "gruneisen_parameter": -0.16, "slope_cm-1_per_GPa": -4.1, "kinetic_energy_and_motion": "O 70%, V 30%; stretches V–O"}, {"frequency_cm-1": 962, "symmetry": "Ag", "allowed_in": "Raman", "gruneisen_parameter": -0.39, "slope_cm-1_per_GPa": -11.4, "kinetic_energy_and_motion": "O 83%, V 17%; stretches V–O"}], "other_modes_as_cm-1_and_gruneisen_parameter": [[180, 0.31], [182, 0.19], [212, -0.31], [228, -0.14], [278, 0.49], [295, 0.68], [304, -0.4], [335, 0.26], [379, 0.15], [419, 0.6], [536, -0.25], [549, -0.5], [837, -0.46], [907, -0.4]], "bulk_modulus_GPa": 33, "percent_change_of_axes_for_1_percent_of_volume": {"a": 0.28, "b": -0.11, "c": 0.49}}, "structure": {"cell": {"a": 9.326, "b": 3.44, "c": 6.784, "beta": 111.57}, "sites": [["Mg", "2a", 0, 0, 0], ["V", "4i", 0.1952, 0, 0.6596], ["O", "4i", 0.0417, 0, 0.7267], ["O", "4i", 0.3085, 0, 0.4364], ["O", "4i", 0.3489, 0, 0.8854]], "relaxed_in": "r²SCAN", "starting_structure": "a measured one from the Crystallography Open Database"}, "measured": ["The measured highest Raman-active phonon that isn't an LO mode is 925 cm⁻¹, by Raman spectroscopy, on a powder (Vasić et al., Nanomaterials, 2022).", "A measured frequency includes anharmonicity, which a harmonic one leaves out, and a mode that the measurement doesn't see can lie higher."], "ground_state": {"method": "r²SCAN", "program": "dft", "energy_above_hull_meV_per_atom": 13, "magnetic_order": "none"}, "notes_on_the_results": {"notes": ["The line at 158 cm⁻¹ moves too unevenly on the two sides to have a single slope. Squeezing and stretching give Grüneisen parameters of 2.81 and 1.20. Any other figure for such a line is the mean of the two sides', and counts as no value.", "A separate calculation of its harmonic spectrum, by frozen waves, found no imaginary mode at its own wavevectors.", "The remaining notes are on the crystal's structure and ground state.", "The crystal lies 13 meV per atom above another structure of this formula, one built by analogy with a form of NiV₂O₆, in space group C2/c."]}, "run_times": {"this_property": ["r²SCAN relaxation in a fixed cell, 9 runs (9 atoms, 450 k-points): from 11 s to 25 s (both of those: 3 steps) on 16 vCPUs, summing to 2.5 min.", "r²SCAN DFPT Γ-point phonons with their ground state, 3 runs (9 atoms, 108 k-points): 86 s to 4.6 min each on 16 vCPUs, summing to 8.5 min.", "Together these used 2.9 vCPU-hours."]}}